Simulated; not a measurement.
{"step": "SiF(CH3)3* → SiF(CH3)2* + CH3*", "face": "Ru(0001)", "about": "Part of a network of reactions for the thermal atomic layer deposition of Ru on itself. The slab was cut from the crystal at rev-vdW-DF2's lattice (a = 2.711, c = 4.276 Å), and is 6.4 Å thick, with its lowest 50% of atoms held. In rev-vdW-DF2's tests of this slab with Cl, CO and an adatom, a finer k-mesh than the energies' moved an energy of adsorption by up to 0.01 eV (0.5%), a wider cell (where the site was the same) by 0.01 eV (0.6%), and more held layers by 0.07 eV (3.3%), where the percentages are of those energies' mean size.", "method": "Plane-wave PAW DFT in our DFT code. rev-vdW-DF2 made the structures and vibrations, from starts that learned potentials proposed, and r²SCAN+rVV10, optB88-vdW and RPBE are single points on those structures. optB88-vdW is close kin to rev-vdW-DF2, so their agreement shows little, and RPBE has no dispersion, so it binds large fragments too weakly. A star marks what is adsorbed. Each fragment is alone in its cell on a clean face, where a film that grows is crowded and rough. Energies are electronic, with no zero-point energy unless they say so. The slab is Ru64, with its lowest 32 atoms held, in a cell of 1.02 nm² by 25 Å, with a dipole correction. Its k-mesh is 2×2 shifted for structures and 3×3 shifted for energies, which are extrapolated from a Gaussian smearing of 0.2 eV. Each energy had a search for lower electronic states. rev-vdW-DF2's also tested for a magnet, and the other methods have spin only where it found one. Wavenumbers are with the slab held still, so by the reduced mass the stretch of a bond to one of its atoms is too low, by up to about half where that atom is much the lighter. Reactants and products are each at their lowest found, and apart, from runs that aren't among those timed here. For a metal complex that any cycle doses, a whole silane, H2, O2, O3 and N2O, that is only among the forms in which it lands from the gas. Free molecules and solids were relaxed in rev-vdW-DF2 too, in cells and meshes of their own, and each method has one cutoff for them and the slab. Atoms count as bonded within 1.22 times the sum of their covalent radii plus 0.1 Å, and hollows of different stacking aren't told apart.", "search": "The learned potential PET-MAD began 18 scans and 40 guesses with the bonds half made, and refined the lowest, which it also tried at 24 other places. Another learned potential climbed from 32 copies of the lowest tops. DFT tried 4 of the lowest paths, and a lower one may exist. Moves between sites and conformers are taken to be faster than the step. One calculator jumped between all these structures, which is the likely cause of any warning on its trajectory's energy.", "known_errors": ["Against 15 barriers of small molecules on Ru, Rh, Ir and NiAl, derived from measurements (three are those of functionals that match molecular beams, one of them RPBE), the mean absolute error was 0.41 eV (46% of the mean size) in rev-vdW-DF2, 0.50 (55%) in r²SCAN+rVV10, 0.35 (39%) in optB88-vdW and 0.16 (18%) in RPBE. On average rev-vdW-DF2 put the 7 from the gas 0.56 eV (77%) too low, the 5 splittings on the surface 0.29 eV (31%) too low and the 3 recombinations 0.28 eV (22%) too high. In rev-vdW-DF2, 29 differences between them of over 0.2 eV (0.87 on average) were 58% off, and 86% had the right sign. So rev-vdW-DF2 missed our pass mark (0.2 eV and 25%, with differences under 50% off and 85% right in sign). RPBE met it. Trends between faces are barely tested. No measured case had a halogen, a precursor or a large ligand, or was on Mo or a silicide.", "A random 162 steps were searched again on PET-MAD alone, about three times as hard and from another seed. In rev-vdW-DF2 its top was over 0.1 eV lower (about 14% of a typical barrier) in 24, and that much higher in 11. Only 10 of the lower ones were converged saddles that lead to the products, and those were at most 0.5 eV lower.", "As a test of the program alone, VASP made r²SCAN+rVV10 single points on the same structures for 1099 steps of smaller fragments without spin. Its barriers differed from our DFT code's by a mean 0.004 eV (0.6% of their mean size), and by at most 0.03."], "outcome": "The top is a saddle that was converged on DFT's forces, with a negative curvature along its mode. DFT relaxations from its two sides gave the structures before and after it. Those could stop at 0.05 eV/Å, so either may be a shelf and no true minimum.", "top_above_the_reactants_eV": {"rev-vdW-DF2": 0.79, "r²SCAN+rVV10": 0.63, "optB88-vdW": 1.09, "RPBE": 1.65, "range": "1.02 eV, 98% of their mean size (0.46 eV without RPBE)"}, "top_above_the_free_molecule_eV": {"rev-vdW-DF2": 0.33, "r²SCAN+rVV10": -0.03, "optB88-vdW": 0.51, "RPBE": 1.94, "range": "1.97 eV, 280% of their mean size (0.54 eV without RPBE)", "signs": "too near zero to tell"}, "reaction_energy_eV": {"rev-vdW-DF2": -0.85, "r²SCAN+rVV10": -1.04, "optB88-vdW": -0.58, "RPBE": -0.12, "range": "0.92 eV, 142% of their mean size (0.46 eV without RPBE)", "signs": "agree"}, "rates": {"about": "By transition-state theory, at kT/h over the highest in free energy of the top and the two sides, with no tunnelling, diffusion or count of equivalent paths. Where two fragments meet, a constant is per site, and is to be multiplied by both coverages. The adsorbate's atoms vibrate harmonically on a rigid slab, with imaginary modes and those under 50 cm⁻¹ raised to that, which understates the entropy of what is loosely bound.", "°C": [200, 300, 400], "forward": {"rev-vdW-DF2_zero_point_change_to_the_top_eV": -0.1, "rev-vdW-DF2_prefactor_over_the_top_at_300_°C_per_s": "2.7e+10", "log10_rate_constant_per_s": {"rev-vdW-DF2": [3.1, 4.3, 5.2], "r²SCAN+rVV10": [4.8, 5.8, 6.4], "optB88-vdW": [-0.1, 1.7, 3.0], "RPBE": [-6.0, -3.2, -1.2], "range": [10.8, 9.0, 7.6], "range_without_RPBE": [4.9, 4.1, 3.4]}}, "backward": {"rev-vdW-DF2_zero_point_change_to_the_top_eV": 0.01, "rev-vdW-DF2_prefactor_over_the_top_at_300_°C_per_s": "1.3e+12", "log10_rate_constant_per_s": {"rev-vdW-DF2": [-5.5, -2.5, -0.3], "r²SCAN+rVV10": [-5.8, -2.7, -0.5], "optB88-vdW": [-5.7, -2.7, -0.5], "RPBE": [-6.8, -3.5, -1.2], "range": [1.3, 1.0, 0.9], "range_without_RPBE": [0.3, 0.2, 0.2]}}, "from_the_gas": {"about": "Of an ideal gas that is trapped at every collision, and then either leaves or takes this step, on 15 sites a nm².", "collisions_per_site_and_s_at_10_Pa": [8400.0, 7600.0, 7100.0], "log10_chance_per_collision": {"rev-vdW-DF2": [-8.2, -7.6, -7.2], "r²SCAN+rVV10": [-4.4, -4.5, -4.6], "optB88-vdW": [-10.1, -9.2, -8.6], "RPBE": [-25.3, -21.8, -19.3], "range": [20.9, 17.3, 14.7], "range_without_RPBE": [5.7, 4.7, 4.0]}}}, "in_rev-vdW-DF2": {"apart": {"SiF(CH3)3*": "no bond to the slab", "CH3*": "C to 3 Ru", "SiF(CH3)2*": "Si to 3 Ru; F to 1 Ru"}, "along_the_path": {"before": {"eV_against_the_top_on_the_structures_mesh": -0.74, "parting_Si5–C6_Å": 1.87, "bonded": "no bond to the slab"}, "top": {"eV_against_the_top_on_the_structures_mesh": 0.0, "parting_Si5–C6_Å": 2.11, "bonded": "C to 1 Ru (×3); H to 1 Ru (×2); Si to 3 Ru"}, "after": {"eV_against_the_top_on_the_structures_mesh": -1.19, "parting_Si5–C6_Å": 3.22, "bonded": "C to 1 Ru (×2); Si to 3 Ru; C to 3 Ru; H to 1 Ru (×2)"}}, "at_the_top": {"bonds_to_the_slab_Å": {"C1–Ru(s)": [2.45], "H3–Ru(s)": [1.95], "Si5–Ru(s)": [2.55, 2.86, 2.87], "C6–Ru(s)": [2.3], "C10–Ru(s)": [2.46], "H12–Ru(s)": [1.95]}, "own_bonds_Å": {"C1–H3": 1.15, "C1–Si5": 1.91, "Si5–C6": 2.11, "Si5–C10": 1.91, "C10–H12": 1.15, "Si5–F14": 1.68}, "bader_charge_e": -0.1, "bader_charges_e": {"C1": -0.75, "Si5": 2.48, "C6": -0.57, "C10": -0.75, "F14": -0.85}, "work_function_eV": {"clean": 5.3, "with_it": 4.83}, "d_band_centre_of_the_bonded_atoms_when_clean_eV": -1.46, "largest_move_of_a_slab_atom_Å": 0.14, "wavenumbers_cm-1": "206i 53 70 78 104 175 232 240 302 304 316 355 355 386 400 530 597 636 676 683 736 737 778 816 1176 1247 1258 1295 1308 1329 1359 1420 1426 2394 2397 2478 2947 2950 2959 3019 3020 3032", "structure_Å": "C1 0.00 0.00 2.50; H2 0.29 -0.81 3.18; H3 -0.64 -0.56 1.73; H4 -0.73 0.66 3.00; Si5 1.60 1.03 2.33; C6 1.61 3.14 2.30; H7 0.72 3.24 2.93; H8 1.62 4.09 1.69; H9 2.52 3.22 2.92; C10 3.19 0.00 2.50; H11 2.90 -0.82 3.18; H12 3.83 -0.55 1.73; H13 3.92 0.65 3.00; F14 1.59 1.31 3.98; Ru(s) 0.22 -0.03 0.06; Ru(s) 1.60 2.35 0.14; Ru(s) 2.98 -0.03 0.05"}}, "notes": ["SiF(CH3)3* is taken as it lands from the gas, with no full bond from its Si to the slab. A form with one may be much lower, and may be the one in which it lands on another face.", "In RPBE the reactant lies above the free molecule at this structure, so that method's rates here mean little."], "run_times": ["a search for a fragment's poses with the learned potential PET-MAD (78 atoms): 551 s on 16 vCPUs (Intel Xeon).", "a search for a step's saddles with the learned potential PET-MAD (78 atoms): 1,344 s on 16 vCPUs (AMD EPYC).", "rev-vdW-DF2 search for a saddle and its ends in our DFT code, with the learned potential PET-MAD choosing the steps, 2 runs (78 atoms): 690 to 985 s each on 16 vCPUs (AMD EPYC).", "rev-vdW-DF2 relaxation of a slab in our DFT code (64 atoms): 29 s on 16 vCPUs (AMD EPYC).", "rev-vdW-DF2 single point on a slab in our DFT code, with a search for lower electronic states, 3 runs (64 to 78 atoms): 18 to 344 s each on 16 vCPUs (AMD EPYC).", "r²SCAN+rVV10 single point on a slab in our DFT code, with a search for lower electronic states, 2 runs (64 to 78 atoms): 115 to 406 s each on 16 vCPUs (AMD EPYC, Intel Xeon).", "optB88-vdW single point on a slab in our DFT code, with a search for lower electronic states, 2 runs (64 to 78 atoms): 35 to 285 s each on 16 vCPUs (AMD EPYC, Intel Xeon).", "RPBE single point on a slab in our DFT code, with a search for lower electronic states, 2 runs (64 to 78 atoms): 31 to 99 s each on 16 vCPUs (AMD EPYC, Intel Xeon).", "searches for saddles and their ends with a learned potential, and not DFT (78 atoms): 24 s on one shared H100.", "rev-vdW-DF2 force constants of an adsorbate by finite differences in our DFT code, 3 runs (78 atoms): 545 to 1,529 s each on 16 vCPUs (Intel Xeon)."]}